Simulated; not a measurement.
{"formula": "LaRuGa4", "space_group": "Pmma", "property": "relaxed structure and formation energy", "method": {"name": "r²SCAN", "program": "dft", "known_error": "On alloys and other crystals with few anions or none in our tests, it missed measured formation enthalpies by 0.05 eV per atom and volumes by 1.5% on average. Its competing phases and elements may have used any of our builds. Put on one zero, their energies agreed within 0.13 meV per atom in nine of ten, but about one magnetic run in fifty ended in another state."}, "notes": ["A learned potential took the relaxation's first steps, and DFT finished it. No distortion of lower symmetry was looked for, except any that an order of spins or orbitals brings, so the crystal may be unstable against one.", "The hull is built from a list of measured and predicted phases of these elements, in the same method. Most of those were relaxed by a learned potential and then loosely by DFT, which in a few left the potential's cell as it was.", "In our tests the cohesive energies of 22 transition metals missed by 0.4 eV per atom on average, and a compound carries its elements' errors in proportion.", "The states at the Fermi level are averaged over about 0.1 eV.", "A label such as Ga1 counts that element's sites, in the structure's order.", "The formation energy is relative to double hcp La, hcp Ru and α-Ga.", "Our list of phases has no other structure of this formula, so none was compared."], "values": {"formation_energy_eV_per_atom": -0.581, "energy_above_hull_meV_per_atom": 48, "cohesive_energy_eV_per_atom": 4.18, "band_gap_eV": 0.0, "states_at_fermi_level_per_eV_per_atom": 0.38, "unenhanced_sommerfeld_coefficient_mJ_per_K2_per_mol_of_atoms": 0.89, "density_g_per_cm3": 7.56, "volume_Å3_per_atom": 19.0, "magnetic_order": "none", "dimensions_of_bonding": 3, "is_polar": false, "nearest_neighbours_Å": {"Ru–Ga": 2.37, "La–Ru": 3.07}, "neighbours": {"La": "1 Ru at 3.07 Å and 12 Ga at 3.14 to 3.38 Å", "Ru": "8 Ga (2 at 2.37, 4 at 2.64 and 2 at 2.67 Å) and 1 La at 3.07 Å", "Ga1": "2 Ru at 2.37 Å (180° apart), 8 Ga (4 at 2.86 and 4 at 3.07 Å) and 2 La at 3.26 Å [distorted cuboctahedron]", "Ga2": "2 Ru at 2.67 Å, 8 Ga (2 at 2.85, 4 at 2.86 and 2 at 3.11 Å) and 2 La at 3.14 Å [distorted cuboctahedron]", "Ga3": "2 Ru at 2.64 Å, 6 Ga at 2.80 to 3.11 Å and 4 La (2 at 3.25 and 2 at 3.38 Å)"}, "lowest_mixture_of_other_formulas": [{"formula": "LaGa2", "space_group": "P6/mmm", "share_of_atoms": 0.5, "formation_energy_eV_per_atom": -0.819, "structure_is_from": "the Materials Project"}, {"formula": "RuGa2", "space_group": "Fddd", "share_of_atoms": 0.5, "formation_energy_eV_per_atom": -0.439, "structure_is_from": "the Materials Project"}], "energy_above_that_mixture_meV_per_atom": 48}, "structure": {"cell": {"a": 7.712, "b": 4.173, "c": 7.083}, "sites": [["La", "2e", 0.25, 0, 0.371], ["Ru", "2e", 0.25, 0, 0.8051], ["Ga", "2a", 0, 0, 0], ["Ga", "2f", 0.25, 0.5, 0.0406], ["Ga", "4j", 0.0688, 0.5, 0.6903]], "relaxed_in": "r²SCAN", "before_relaxation": {"source": "a calculated one from the Alexandria database", "space_group": "Pmma", "cell": {"a": 7.755, "b": 4.193, "c": 7.137}, "sites": [["La", "2e", 0.25, 0, 0.371], ["Ru", "2e", 0.25, 0, 0.8025], ["Ga", "2a", 0, 0, 0], ["Ga", "2f", 0.25, 0.5, 0.0412], ["Ga", "4j", 0.0676, 0.5, 0.6857]]}}, "notes_on_the_results": {"notes": ["The relaxed crystal is itself among the listed phases, one from Alexandria.", "No lower state came from starting with parallel or opposed spins."]}, "run_times": {"relaxation_and_ground_state": ["The learned potential PET-MAD, first guess at the structure, which DFT may not use (12 atoms): 14 s on 4 vCPUs (AMD EPYC).", "r²SCAN single point, 6 runs (12 atoms): from 11 s (144 k-points, light settings) to 31 s (144 k-points, spin-polarised, light settings) on 4 vCPUs (AMD EPYC), summing to 2.0 min.", "r²SCAN single point, 5 runs: from 11 s (12 atoms, 400 k-points) to 16 s (24 atoms, 72 k-points, spin-polarised, light settings) on 16 vCPUs (AMD EPYC), summing to 66 s.", "r²SCAN relaxation, 2 runs (12 atoms): 13 s (400 k-points, 5 steps) and 15 s (168 k-points, 6 steps) on 16 vCPUs (AMD EPYC).", "r²SCAN single point with band energies (12 atoms, 224 k-points, bands at 198 k-points): 14 s on 16 vCPUs (AMD EPYC).", "Together these used 38 vCPU-minutes."]}}